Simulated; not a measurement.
{"formula": "Sc2TiO5", "space_group": "Cmc2_1", "property": "orbital make-up of the electronic states", "method": {"name": "r²SCAN, with Löwdin's projections of the states", "program": "our DFT code", "known_error": "In our tests on 61 crystals, our DFT code and VASP agreed within 0.05 eV on a centre and 1 point on a share nine times in ten, but another choice of orbitals often changes a share by 10 to 60% of itself, and typically moves a centre by 0.1 eV, or by 0.3 for an early metal's d and 0.7 for a metal's p."}, "notes": ["Our DFT code projects the states on free atoms' orbitals, made orthogonal by Löwdin's method, and our own script averages over energy, so counts and shares are approximate.", "A shell's centre is the mean energy of the middle 80% of its filled states, over all its element's atoms, and its marks are the means around their 10% and 90% points. Its count includes its share of the bonds, so a formally empty shell has one too.", "What a shell has below the lowest energy that is counted, as in the 2s bands of N, O and F, is left out, so its count can be short.", "Energies are from the valence-band top, and states are counted down to −12 eV. A shell may have gaps between its marks, so its centre is a mean and needn't be a level. Weight in a distant band can pull a mark far out, and the centre too.", "The shares of the highest filled and the lowest empty state are means over any states that are degenerate with them. Those within 0.3 eV can differ, since a flatter band nearby can outweigh that state.", "The rest of the states lies in shells that aren't named, such as most elements' outer s, or in no orbital, as between the atoms. Most metals' empty p shells aren't projected on, so their neighbours' counts and shares take in part of that weight.", "The d shell of Sc is wide enough to take in part of the neighbours' states, so its weight in the filled states can be too high.", "The remaining notes are on the crystal's structure and ground state.", "In a wide-gap oxide of Ti, V, Nb, Ta, Mo or W, the gap in r²SCAN is typically 0 to 15% below the measured edge of absorption, by our tests."], "values": {"filled_shells": {"Sc 3d": {"electrons_per_atom": 1.2, "centre_eV": -2.29, "lower_mark_eV": -3.5, "upper_mark_eV": -0.8}, "Ti 3d": {"electrons_per_atom": 1.9, "centre_eV": -2.78, "lower_mark_eV": -3.6, "upper_mark_eV": -1.2}, "O 2p": {"electrons_per_atom": 4.9, "centre_eV": -1.86, "lower_mark_eV": -3.5, "upper_mark_eV": -0.4}}, "shares_within_0.3_eV_of_the_valence_band_top_percent": {"O 2p": 95, "Sc 3d": 2, "Ti 3d": 1, "the rest": 2}, "shares_within_0.3_eV_of_the_conduction_band_bottom_percent": {"Ti 3d": 82, "O 2p": 10, "Sc 3d": 6, "the rest": 1}, "shares_of_the_highest_filled_state_percent": {"O 2p": 96, "Ti 3d": 2, "Sc 3d": 1, "the rest": 1}, "shares_of_the_lowest_empty_state_percent": {"Ti 3d": 82, "Sc 3d": 9, "O 2p": 9, "the rest": 1}}, "structure": {"cell": {"a": 3.844, "b": 10.14, "c": 10.242}, "sites": [["Sc", "4a", 0, 0.1372, 0], ["Sc", "4a", 0, 0.1943, 0.3129], ["Ti", "4a", 0, 0.1331, 0.6226], ["O", "4a", 0, 0.0371, 0.1824], ["O", "4a", 0, 0.0539, 0.455], ["O", "4a", 0, 0.2289, 0.8049], ["O", "4a", 0, 0.3008, 0.4957], ["O", "4a", 0, 0.3148, 0.1332]], "relaxed_in": "r²SCAN", "starting_structure": "a calculated one from the Materials Project"}, "ground_state": {"method": "r²SCAN", "program": "our DFT code", "energy_above_hull_meV_per_atom": 0, "magnetic_order": "none"}, "run_times": {"this_property": ["Our DFT code, r²SCAN single point with density of states (16 atoms, 147 k-points, 1,536-point k-mesh for the density of states): 60 s on 16 vCPUs (AMD EPYC)."]}}